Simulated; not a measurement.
{"formula": "InGa3As4", "space_group": "P-43m", "property": "Bader charges", "method": {"name": "r²SCAN+rVV10, with Bader's analysis of the density", "program": "our DFT code", "known_error": "In our tests on over 100 crystals, our DFT code's and VASP's mean charges of an element differed by 0.01 e in the median, and by about 0.3 e at most, in perchlorates, where our DFT code's match a calculation with all the electrons."}, "notes": ["A Bader charge is not an oxidation state: in a salt it's usually smaller, and in an alloy it also counts how the atoms share the space.", "Our own script averages the atoms' charges, and gives any maximum of the density on a bond between two like atoms of a non-metal or metalloid to those atoms."], "caution": "The crystal's structure or ground state is in some doubt; see the notes after the results.", "values": {"mean_charges_e": {"In": 0.81, "Ga": 0.77, "As": -0.78}, "mean_basin_volumes_Å3": {"In": 22.2, "Ga": 16.9, "As": 29.5}}, "structure": {"cell": {"a": 5.757}, "sites": [["In", "1a", 0, 0, 0], ["Ga", "3c", 0, 0.5, 0.5], ["As", "4e", 0.2596, 0.2596, 0.2596]], "relaxed_in": "r²SCAN+rVV10", "starting_structure": "an ordered model of a disordered alloy, made by putting other elements into a structure from the Materials Project or the Crystallography Open Database and relaxing it with the learned potential PET-OMat"}, "ground_state": {"method": "r²SCAN+rVV10", "program": "our DFT code", "energy_above_hull_meV_per_atom": 20, "magnetic_order": "none"}, "notes_on_the_results": {"notes": ["The remaining notes are on the crystal's structure and ground state.", "At its size, the gap in r²SCAN+rVV10 is typically 20 to 40% too narrow, by our tests, and can be under half the real one."]}, "run_times": {"this_property": ["Our DFT code, r²SCAN+rVV10 single point with Bader charges (8 atoms, 256 k-points): 10 s on 4 vCPUs (AMD EPYC)."]}}